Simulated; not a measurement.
{"formula": "BaSr2Y6O12", "space_group": "P-6", "property": "band gap", "method": {"name": "HSE06, without phonons or spin–orbit coupling, but for the values that name the coupling", "program": "dft"}, "values": {"band_gap_eV": 4.43, "gap_type": "direct", "valence_top_at": "Γ", "conduction_bottom_at": "Γ", "least_direct_gap_eV": 4.43, "band_gap_with_spin_orbit_eV": 4.42}, "structure": {"cell": {"a": 10.29, "c": 3.437}, "sites": [["Ba", "1a", 0, 0, 0], ["Sr", "1c", "1/3", "2/3", 0], ["Sr", "1f", "2/3", "1/3", 0.5], ["Y", "3j", 0.3481, 0.0016, 0], ["Y", "3k", 0.0022, 0.6552, 0.5], ["O", "3j", 0.1153, 0.806, 0], ["O", "3j", 0.5219, 0.3932, 0], ["O", "3k", 0.1232, 0.5197, 0.5], ["O", "3k", 0.2798, 0.1011, 0.5]], "relaxed_in": "r²SCAN", "starting_structure": "a calculated one from the Materials Project"}, "ground_state": {"method": "r²SCAN", "program": "dft", "energy_above_hull_meV_per_atom": 16, "band_gap_eV": 3.47, "magnetic_order": "none"}, "notes_on_the_results": {"notes": ["The valence bands are as high at M, to within 0.01 eV.", "The gap with spin–orbit coupling is HSE06's, less the 0.01 eV that the coupling takes from the gap in r²SCAN on this structure."], "on_the_method": {"known_error": "In our tests on crystals other than halides to which it gave 4 to 6 eV, HSE06 missed 14 measured band gaps by 0.4 eV on average, nearly always too narrow, and 28 edges of absorption by as much, either way."}}, "run_times": {"this_property": ["HSE06 single point with band energies (21 atoms, 24 k-points, bands at 2 k-points): 43 s on 16 vCPUs (AMD EPYC).", "r²SCAN+SOC single point with band energies (21 atoms, 63 k-points, with a search for the band edges over many further k-points): 70 s on 16 vCPUs (AMD EPYC).", "Together these used 30 vCPU-minutes.", "Of these, the runs added for a study of the band edges with spin–orbit coupling (methods run: r²SCAN+SOC) used 19 vCPU-minutes.", "A calculation may also rest on runs that weren't added for it."]}}